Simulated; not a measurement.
{"what": "Modifying a surface, as before an etch: H replaced by F, on 4H-SiC(000-1), with one H on each top C atom", "coverage": "3 exchanges in the cell, which is 3.1 per nm², or 1/4 for each (1×1) cell of the unreconstructed face", "series": "The coverage changes, through 1, 3, 6, 9 and 12 in the cell.", "method": "Plane-wave PAW DFT in our DFT code, with a smooth cutoff centred on 570 eV, a Γ-centred 3×3 mesh, a dipole correction, and Gaussian smearing of 0.02 eV, extrapolated to zero. Slabs and gases were relaxed in r²SCAN+rVV10. RPBE, rev-vdW-DF2 and HSE06 are single points on the r²SCAN+rVV10 structures and lattice, and of those only rev-vdW-DF2 has dispersion. The cell keeps the untreated lattice, so a modified layer can be strained. Energies have no zero-point, thermal or spin–orbit terms, and none is a barrier. Each slab's energy had a search for lower electronic states, spin-polarised ones included (a lighter one in HSE06). Each gas is the lowest of a few shapes, in each functional's own lowest spin, which needn't be the measured ground state.", "starting_surface": "C₄₈H₂₄Si₄₈, over 98.3 Å². The slab was cut from the bulk crystal, with 4 bilayers and an H-capped back. The lowest bilayer and its H are held. It ends on a hexagonally stacked bilayer, which is one of this polytype's two sorts of terrace.", "search": "Basin hopping with short anneals, on the learned potentials PET-MAD-XS and PET-MAD-S (1.6), which have no spin, tried 7,258 structures, with the added atoms on the surface, in its bonds and beneath it. The lowest structures with other added elements were also tried here, first on a learned potential. The surface's own atoms could move, but none was added or lost beyond the exchange, which fixes only the net composition. A structure didn't count if a molecule had come off (but for a hydride that hydrogen bonds hold), if two like added atoms had bonded, if one lay among the held atoms, or if it stood over 6 Å above the starting top. DFT calculated 11 of them and relaxed 5, with PET-MAD-S choosing the optimiser's steps. The lowest in this cell needn't be the real surface's form, nor one that it can reach.", "known_errors": "This kind's check against measurements passed for structures, and missed for energies and levels. In r²SCAN+rVV10, 25 bond lengths of adatoms on metals, Si and Ge were off by a mean 1.3% (0.03 Å), and the commonest site was right in all 30 layers, though for I on Ni(100) the lowest structure was a rebuilt one, and not the measured overlayer. It overbound H, O, Cl and I on metals by a mean 12% of the bond to the free atom (0.41 eV in 14 cases, against a mark of 8%), and by 28% in the four with a halogen. On those 14, rev-vdW-DF2 erred by 12% and RPBE by 5%. They take the lowest calculated coverage, which can be below the measured one. In r²SCAN+rVV10, eight changes of a work function, ionisation energy or electron affinity were off by a mean 38% (0.51 eV, against a mark of 25%), and 11 of 12 measured signs were right. The largest error was 87% (2.6 eV), for O on diamond, where the search found a rebuilt layer that the real surface needn't have. No binding energy was checked on a semiconductor. Against nine measured enthalpies of reactions among main-group gases, the bare electronic energies were off by a mean 2% (0.16 eV) in r²SCAN+rVV10, 8% in RPBE, 5% in rev-vdW-DF2 and 2% in HSE06. Against four of tungsten's fluorides, which also lack spin–orbit coupling, r²SCAN+rVV10 overbound by a mean 7% (0.9 eV). Removal energies haven't been checked against measurements, and aren't etch rates. They can jump by several eV between coverages, with how well the hole heals. Of about 1,600 whose remaining atoms another calculation also reached, a fifth were over 10% lower with the rest in its lowest known form. RPBE's removal energies can be far below the others'. In one test each on Si, TiN and HfO₂, relaxing the slabs in RPBE at its own volume raised them by 1, 5 and 19% (up to 0.65 eV), which closed under a fifth of that difference. A second search, twice as hard and from another seed, ended over 0.05 eV a cell above or below the first in 3 of 78 plain overlayers, and in 33 of 76 rebuilt layers. Those 33 differed by a median 3% of the mean reaction energy (0.04 eV), and four by over 10%. On the same structures and one k-point, VASP differed from our DFT code by a mean 0.7% in both 173 reaction energies (0.01 eV) and 100 removal energies (0.03 eV).", "reaction_energies_eV (negative is downhill)": [{"reaction": "H(surface) + HF(g) → F(surface) + H₂(g)", "methods_on_its_sign": "they agree"}, {"reaction": "H(surface) + 1/2 F₂(g) → F(surface) + 1/2 H₂(g)", "methods_on_its_sign": "they agree"}], "taking_off_an_atom": {"about": "The energy to take one atom of the surface into the gas, alone or with ligands from within 5 Å. PET-MAD-S ranked up to 12 unlike atoms that have enough within that reach, mostly with only their own and the nearest others, and DFT relaxed what the easiest of those left behind. That had no further search, so each value is an upper bound on its reaction's energy in this cell. A lone atom was taken from a modified site. Bonds and moves are net changes, since a like atom can drop into the hole. Only these products were tried.", "from_the_starting_surface": [{"leaves_as": "Si(g)", "its_unpaired_electrons_in_r²SCAN+rVV10": 2, "energy_eV": {"r²SCAN+rVV10": 12.43, "RPBE": 11.65, "rev-vdW-DF2": 12.36, "HSE06": 12.65}, "methods_on_the_sign": "they agree", "bonds_cut": {"C–Si": 4}, "atoms_tried": 1, "largest_move_of_the_rest_Å": 0.59, "with_the_rest_in_its_lowest_known_form": {"about": "Another calculation reached a lower structure of the remaining atoms, by taking SiH₄ off the surface with added H (4 in the cell). Getting there from this one may take several hops, which weren't calculated.", "energy_eV": {"r²SCAN+rVV10": 11.87, "RPBE": 10.19, "rev-vdW-DF2": 10.94, "HSE06": 11.71}}}]}, "levels_eV": {"about": "The edges are the highest filled and lowest empty levels on the mesh, from the vacuum over the top face. The whole slab's are often states of its untreated back, so the upper half's take only levels with a third or more of their weight above about the starting slab's middle, and can jump by 1 eV or more as a level crosses that share. They are a thin slab's, which may be surface states, and aren't the bulk's ionisation energy or electron affinity.", "edges": {"r²SCAN+rVV10": {"before": {"whole_slab": [-4.09, -1.16], "upper_half": [-4.09, -1.16]}, "after": {"whole_slab": [-5.3, -2.57], "upper_half": [-5.3, -2.56]}}, "HSE06": {"before": {"whole_slab": [-4.46, -0.96], "upper_half": [-4.46, -0.96]}, "after": {"whole_slab": [-5.73, -2.4], "upper_half": [-5.73, -2.4]}}}, "rise_of_the_vacuum_level_over_the_held_atoms'_potential": {"RPBE": 1.19, "rev-vdW-DF2": 1.19, "HSE06": 1.29}}, "other_structures": {"others_that_r²SCAN+rVV10_relaxed_to_within_0.01_to_0.2_eV_a_cell": 3, "some_with_other_sites_or_bonds (which needn't be the next lowest)": [{"r²SCAN+rVV10_energy_above_this_one_eV_a_cell": 0.65, "added_atoms": "2 F bonded to 1 C; 1 F bonded to 1 Si. Broken bonds of the surface's own: 1. New ones: 1."}]}, "structure": {"about": "Relaxed in r²SCAN+rVV10, in Cartesian Å, and without its 72 deepest atoms.", "cell": [[10.652, 0.0, 0.0], [-5.326, 9.225, 0.0], [0.0, 0.0, 30.0]], "added": ["F 0.00 9.22 13.07", "F 5.33 6.15 13.07", "F 0.00 3.07 13.07"], "others": ["H 5.32 9.22 12.75", "H -0.01 6.15 12.75", "H 5.32 3.07 12.75", "H 2.67 1.55 12.75", "H 2.67 7.70 12.75", "H -2.66 7.68 12.75", "H 7.99 1.53 12.75", "H -2.66 4.62 12.75", "H 2.67 4.60 12.75", "C 5.33 9.22 11.65", "C 0.00 6.15 11.65", "C 5.33 3.07 11.65", "C 7.99 4.61 11.65", "C -2.66 7.69 11.65", "C 2.66 1.54 11.65", "C 2.66 4.61 11.65", "C 2.66 7.69 11.65", "C 7.99 1.54 11.65", "C 0.00 9.22 11.62", "C 0.00 3.07 11.62", "C 5.33 6.15 11.62", "Si -3.55 9.22 11.05", "Si 1.77 6.15 11.05", "Si 7.10 3.07 11.05", "Si -0.90 4.63 11.04", "Si -0.90 7.67 11.04", "Si 4.43 1.55 11.04", "Si 4.43 4.60 11.04", "Si 4.43 7.70 11.04", "Si 9.75 1.52 11.04", "Si 1.79 9.22 11.04", "Si 1.79 3.07 11.04", "Si -3.53 6.15 11.04", "C 1.78 0.00 9.16", "C 1.78 6.15 9.16", "C 7.10 3.08 9.16", "C -0.89 4.61 9.15", "C -0.89 7.69 9.15", "C 1.77 3.08 9.15", "C 4.44 1.54 9.15", "C 4.44 4.61 9.15", "C 7.10 0.00 9.15", "C 7.10 6.15 9.15", "C -0.89 1.54 9.15", "C 4.44 7.69 9.15"]}, "run_times": ["r²SCAN+rVV10 relaxation of the starting surface in our DFT code, with other functionals' single points (120 atoms): 1,054 s on 16 vCPUs (Intel Xeon).", "r²SCAN+rVV10 relaxations of a gas in our DFT code, with other functionals' single points, 4 runs (1 to 2 atoms): 29 to 1,851 s each on 8 vCPUs (AMD EPYC).", "relaxations with the treatment undone, on the learned potential PET-MAD-S (1.6): 92 s on 16 vCPUs (AMD EPYC).", "r²SCAN+rVV10 relaxations of the surfaces that products leave behind, in our DFT code, with other functionals' single points (119 atoms): 2,658 s on 16 vCPUs (Intel Xeon).", "HSE06 single points in our DFT code, from r²SCAN+rVV10's states, 2 runs (120 atoms): 41 to 54 s each on one H100.", "basin hopping on the learned potentials PET-MAD-XS and PET-MAD-S (1.6), 2 runs (120 atoms): 1,112 to 1,432 s each on 16 vCPUs (AMD EPYC, Intel Xeon).", "r²SCAN+rVV10 relaxations of a coverage's candidates in our DFT code, with other functionals' single points (120 atoms): 2,229 s on 16 vCPUs (Intel Xeon).", "relaxations with a learned potential, and not DFT, 2 runs (120 atoms): 1 s each on one shared H100.", "a look for atoms to remove, on the learned potential PET-MAD-S (1.6): 2 s on 16 vCPUs (Intel Xeon)."]}